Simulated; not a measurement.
{"formula": "C4H14GaN", "space_group": "Pnma", "property": "orbital make-up of the electronic states", "method": {"name": "r²SCAN+rVV10, with Löwdin's projections of the states", "program": "our DFT code", "known_error": "In our tests on 61 crystals, our DFT code and VASP agreed within 0.05 eV on a centre and 1 point on a share nine times in ten, but another choice of orbitals often changes a share by 10 to 60% of itself, and typically moves a centre by 0.1 eV, or by 0.3 for an early metal's d and 0.7 for a metal's p."}, "notes": ["Our DFT code projects the states on free atoms' orbitals, made orthogonal by Löwdin's method, and our own script averages over energy, so counts and shares are approximate.", "A shell's centre is the mean energy of the middle 80% of its filled states, over all its element's atoms, and its marks are the means around their 10% and 90% points. Its count includes its share of the bonds, so a formally empty shell has one too.", "What a shell has below the lowest energy that is counted, as in the 2s bands of N, O and F, is left out, so its count can be short.", "Energies are from the valence-band top, and states are counted down to −12 eV, or −17 for Ga 4s. A shell may have gaps between its marks, so its centre is a mean and needn't be a level. Weight in a distant band can pull a mark far out, and the centre too.", "The shares of the highest filled and the lowest empty state are means over any states that are degenerate with them. Those within 0.3 eV can differ, since a flatter band nearby can outweigh that state.", "The rest of the states lies in shells that aren't named, such as most elements' outer s, or in no orbital, as between the atoms.", "The remaining notes are on the crystal's structure and ground state.", "In a crystal of molecules, the gap in r²SCAN+rVV10 was typically 35 to 45% narrower than by G₀W₀ in our tests."], "values": {"filled_shells": {"N 2p": {"electrons_per_atom": 4.0, "centre_eV": -4.85, "lower_mark_eV": -7.6, "upper_mark_eV": -1.0}, "H 1s": {"electrons_per_atom": 0.8, "centre_eV": -3.58, "lower_mark_eV": -9.9, "upper_mark_eV": -0.2}, "Ga 4s": {"electrons_per_atom": 0.9, "centre_eV": -4.9, "lower_mark_eV": -5.9, "upper_mark_eV": -3.0}, "Ga 4p": {"electrons_per_atom": 1.8, "centre_eV": -0.46, "lower_mark_eV": -2.5, "upper_mark_eV": -0.1}, "C 2p": {"electrons_per_atom": 3.2, "centre_eV": -3.56, "lower_mark_eV": -7.5, "upper_mark_eV": -1.6}}, "shares_within_0.3_eV_of_the_valence_band_top_percent": {"H 1s": 57, "Ga 4p": 33, "C 2p": 6, "N 2p": 2, "the rest": 2}, "shares_within_0.3_eV_of_the_conduction_band_bottom_percent": {"Ga 4p": 38, "H 1s": 23, "C 2p": 6, "Ga 4s": 5, "N 2p": 2, "the rest": 27}, "shares_of_the_highest_filled_state_percent": {"H 1s": 62, "Ga 4p": 33, "C 2p": 3, "N 2p": 1, "the rest": 2}, "shares_of_the_lowest_empty_state_percent": {"Ga 4p": 35, "H 1s": 25, "Ga 4s": 7, "C 2p": 6, "N 2p": 1, "the rest": 27}}, "structure": {"cell": {"a": 15.793, "b": 7.833, "c": 5.8}, "sites": [["N", "4c", 0.1956, 0.25, 0.1006], ["H", "4c", 0.2433, 0.25, 0.592], ["H", "4c", 0.4828, 0.25, 0.5031], ["H", "8d", 0.0196, 0.0868, 0.356], ["H", "8d", 0.0625, 0.1366, 0.8464], ["H", "8d", 0.1008, 0.5248, 0.21], ["H", "8d", 0.124, 0.0883, 0.4674], ["H", "8d", 0.163, 0.5807, 0.7942], ["H", "8d", 0.2057, 0.1464, -0.003], ["Ga", "4c", 0.2884, 0.25, 0.3517], ["C", "4c", 0.0498, 0.25, 0.9502], ["C", "4c", 0.1036, 0.25, 0.1685], ["C", "8d", 0.0865, 0.0901, 0.3095]], "relaxed_in": "r²SCAN+rVV10", "starting_structure": "a measured one from the Crystallography Open Database"}, "ground_state": {"method": "r²SCAN+rVV10", "program": "our DFT code", "energy_above_hull_meV_per_atom": 133, "magnetic_order": "none"}, "notes_on_the_results": {"notes": ["The remaining notes are on the crystal's structure and ground state.", "Its volume ends 8% smaller than in the measured structure from which it began. The calculation leaves out thermal and zero-point expansion."]}, "run_times": {"this_property": ["Our DFT code, r²SCAN+rVV10 single point with density of states (80 atoms, 60 k-points, 280-point k-mesh for the density of states): 91 s on 16 vCPUs (AMD EPYC)."]}}